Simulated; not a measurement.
{"formula": "YAlSe3", "space_group": "Ama2", "property": "second-order optical susceptibility", "method": {"name": "r²SCAN perturbation theory to third order, for the electrons at low frequency with the ions held, on the structure from r²SCAN+rVV10", "program": "The DFT code, with our own scripts for the figures over directions", "known_error": "In our tests on 17 crystals with gaps over 1.5 eV in r²SCAN, a main entry was typically 15% from the one measured with infrared light and at worst 3 times it, in NaNO₂, and small entries were far rougher."}, "notes": ["The response has local fields but no excitons, and keeps r²SCAN's own gap, which is about 2.3 eV on its k-mesh, though a mesh can miss the band edges.", "d is half of χ⁽²⁾, in Voigt's notation with x, y and z along a, b and c. Symmetry, and Kleinman's at low frequency, gives the entries that aren't listed, and all change sign in the inverted crystal.", "A powder's d is Kurtz and Perry's root mean square over orientations, which ignores phase matching. The largest d is a size, without its sign.", "Miller's ratio is the powder's d over the cube of the mean linear susceptibility.", "The remaining notes are on the crystal's structure and ground state.", "The gap in r²SCAN+rVV10 is typically 20 to 30% too narrow, by our tests."], "caution": "The crystal's structure or ground state is in some doubt; see the notes after the results.", "structure": {"cell": {"a": 4.005, "b": 21.856, "c": 6.589}, "sites": [["Y", "4b", 0.25, 0.1692, 0], ["Al", "4b", 0.25, 0.3805, 0.0677], ["Se", "4b", 0.25, 0.0718, 0.7078], ["Se", "4b", 0.25, 0.2807, 0.2311], ["Se", "4b", 0.25, 0.3914, 0.7138]], "relaxed_in": "r²SCAN+rVV10", "starting_structure": "a calculated one from the Alexandria database"}, "values": {"powder_d_pm_per_V": 7.01, "largest_d_with_pump_and_harmonic_polarised_alike_pm_per_V": 12.9, "light_polarised_for_that_d": "along c", "d_pm_per_V": {"d33": -12.9, "d31": 8.92, "d32": -0.03}, "refractive_indices_for_light_polarised": {"along a": 2.378, "along b": 2.094, "along c": 2.378}, "miller_ratio_pm_per_V": 0.093}, "ground_state": {"method": "r²SCAN+rVV10", "program": "dft", "energy_above_hull_meV_per_atom": 35, "magnetic_order": "none"}, "notes_on_the_results": {"notes": ["The remaining notes are on the crystal's structure and ground state.", "In a separate calculation of its elastic constants at 0 K, a strain lowered the structure's energy, so it came out mechanically unstable. These values are for it undistorted.", "Another structure of this formula, one from Alexandria in space group Pm, lies 10 meV per atom below the crystal."]}, "run_times": {"this_property": ["r²SCAN DFPT Raman tensors and χ⁽²⁾ with their ground state (10 atoms, 36 k-points, 243-point k-mesh for the density and further k-points of its own for the field's response): 2.2 min on 16 vCPUs (AMD EPYC)."]}}